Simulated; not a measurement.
{"title": "Electromigration barriers: the W adatom on W(111)", "crystal": {"formula": "W", "structure": "bcc", "space group": "Im-3m (229)", "r²SCAN conventional cell's edges in Å, and its angles": [3.169, 3.169, 3.169, 90.0, 90.0, 90.0]}, "face": "An ideal cut, bare and relaxed, with no search for a reconstruction.", "method": "Plane-wave PAW DFT, in a periodic slab of 99 atoms, 8.9 Å thick, with its lowest layers held, about 15 Å of vacuum and a dipole correction, at the perfect crystal's lattice at 0 K, with no spin–orbit coupling or zero-point energy. The learned potential PET-MAD proposed the starting structures, and gives none of the values. Structures and vibrations are r²SCAN's, without spin, with 0.25 eV of Gaussian smearing and k-points about 0.23 Å⁻¹ apart. Energies are single points on an interpolated mesh that is twice as fine, extrapolated from 0.15 eV of smearing to none, each with a search for lower electronic and magnetic states at 0.27 Å⁻¹. PBEsol and RPBE take those structures, scaled to their own volumes of the crystal. The smooth cutoff's middle is 360 eV in r²SCAN and 360 eV in the others.", "lab_check": "This method missed its lab check. The main method differed from 11 measured barriers of a metal's own adatom, on faces of Al, Cu, Ir, Rh and W, by 22% on average (9 too high), and gave no value for 1 more. Our limit for passing is 20%. Vacancies, formation energies and compounds' faces are unchecked.", "our_tests": "In r²SCAN, on pure metals, larger slabs moved 47 defects' easiest barriers on average by 5% of their mean size (0.29 eV at most, and 8 by over 10%), their formation energies by 10% (0.22 eV, and 22), and 39 activation energies by 4% (0.28 eV, and 7). Denser k-points moved barriers and activation energies by under 1% on average, and δD's prefactor by up to twofold. Compounds' faces weren't tested so. A search can miss a lower form or route. ", "about": "As this defect travels it carries 1 W atom with it. A migration barrier is the highest saddle of the lowest route found on which the defect advances without end, over the lowest form that has the same atoms, which needn't lie on that route. How much it carries depends on its number too, so the activation energy adds its formation energy, with atoms taken from or given to the bulk. δD is its number per area in equilibrium, with its vibrations' entropy, times its diffusion coefficient and an atom's volume, on a terrace with no steps or thermal expansion. Neither δD nor the activation energy is given where it forms for under 0.15 eV in this slab, since a face with so cheap a defect wouldn't stay as it was cut. Rates are from classical harmonic transition-state theory, with the forms in equilibrium with each other, and are poor for barriers under about 0.15 eV. All methods use r²SCAN's vibrations of all the free atoms, in which any mode under 0.7 THz counts as that, but for a saddle's unstable one. Diffusion is that of a walk on the listed hops. A hop with no prefactor of its own takes that of r²SCAN's limiting one, and a form with no vibrations of its own takes the entropy of r²SCAN's lowest. The walk's count of parallel paths can be threefold off. The temperatures stand for a working chip, an accelerated test and the hottest step in making its wiring, at zero pressure. The current's force isn't calculated here. Lengths are in Å, volumes in Å³, charges in e and moments in μB. Bader charges are rough, and are left out where the program found their basins unstable.", "search": {"about": "The potential tried the extra atom's hops, alone and in exchange with a neighbour. The defect could have at most two further misplaced atoms or empty sites, within about 5 Å, and no deeper than 1.6 Å. That width left out its displaced neighbours. A second search, from another seed, went on from the first. It sought no saddle over 7 eV. r²SCAN screened the likely hops by single points, and refined the lowest routes by climbing-image elastic bands.", "on the potential": {"forms": 2, "elastic bands": 19}, "in r²SCAN": {"single points": 4, "relaxations": 2, "elastic bands": 1}}, "supercell": [[13.4449, 0.0, 0.0], [6.7224, 11.6436, 0.0], [0.0, 0.0, 24.0]], "top layers of the clean face, in r²SCAN": {"W": {"mean Bader charge": -0.03}}, "forms, with energies over each method's lowest": [{"form": 1, "energy, eV": {"r²SCAN": 0.0, "PBEsol": 0.0, "RPBE": 0.0}, "in r²SCAN": {"parts": [{"part": "W adatom", "height over the top": 0.83, "straight beneath": "W, 2.4 down", "neighbours": {"W": "1 at 2.44, 3 at 2.70, 3 at 3.01"}, "Bader charge": -0.21}], "structure": {"elements, in order": "W100", "positions": [[2.2408, 1.2937, 6.5], [0.0, 0.0, 7.4148], [4.4816, 2.5875, 8.3296], [2.2408, 1.2937, 9.2444], [0.0, 0.0, 10.1592], [4.4816, 5.1749, 6.5], [2.2408, 3.8812, 7.4148], [6.7224, 6.4687, 8.3296], [4.4816, 5.1749, 9.2444], [2.2408, 3.8812, 10.1592], [6.7224, 9.0561, 6.5], [4.4816, 7.7624, 7.4148], [8.9633, 10.3499, 8.3296], [6.7224, 9.0561, 9.2444], [4.4816, 7.7624, 10.1592], [6.7224, 1.2937, 6.5], [4.4816, 0.0, 7.4148], [8.9633, 2.5875, 8.3296], [6.7224, 1.2937, 9.2444], [4.4816, 0.0, 10.1592], [8.9633, 5.1749, 6.5], [6.7224, 3.8812, 7.4148], [11.2041, 6.4687, 8.3296], [8.9633, 5.1749, 9.2444], [6.7224, 3.8812, 10.1592], [11.2041, 9.0561, 6.5], [8.9633, 7.7624, 7.4148], [13.4449, 10.3499, 8.3296], [11.2041, 9.0561, 9.2444], [8.9633, 7.7624, 10.1592], [11.2041, 1.2937, 6.5], [8.9633, 0.0, 7.4148], [13.4449, 2.5875, 8.3296], [11.2041, 1.2937, 9.2444], [8.9633, 0.0, 10.1592], [13.4449, 5.1749, 6.5], [11.2041, 3.8812, 7.4148], [15.6857, 6.4687, 8.3296], [13.4449, 5.1749, 9.2444], [11.2041, 3.8812, 10.1592], [15.6857, 9.0561, 6.5], [13.4449, 7.7624, 7.4148], [17.9265, 10.3499, 8.3296], [15.6857, 9.0561, 9.2444], [13.4449, 7.7624, 10.1592], [4.4817, 2.5875, 11.0444], [2.2345, 1.29, 12.0103], [0.006, 0.0035, 12.9165], [4.4816, 2.5874, 13.785], [2.2318, 1.2884, 14.6997], [-0.0138, -0.0079, 15.4105], [6.7212, 6.4669, 11.093], [4.4816, 5.1822, 12.0103], [2.2452, 3.8787, 12.9249], [6.7308, 6.4628, 13.9514], [4.4817, 5.1852, 14.6998], [2.2348, 3.8846, 15.4637], [8.9641, 10.3518, 11.093], [6.724, 9.0552, 12.0213], [4.4817, 7.7555, 12.9164], [8.9725, 10.3456, 13.9513], [6.7172, 9.059, 14.6631], [4.4816, 7.7782, 15.4105], [8.9612, 2.5872, 11.093], [6.7288, 1.29, 12.0104], [4.4817, 0.0049, 12.9249], [8.9624, 2.5976, 13.9514], [6.7313, 1.2886, 14.6998], [4.4816, -0.0072, 15.4637], [11.2041, 6.4687, 11.096], [8.9679, 5.1777, 12.0245], [6.7181, 3.8786, 12.925], [11.2041, 6.4687, 13.9476], [8.9665, 5.1769, 14.678], [6.7285, 3.8848, 15.4637], [13.4441, 10.3517, 11.093], [11.2041, 9.0507, 12.0244], [8.9586, 7.7652, 12.9131], [13.4357, 10.3456, 13.9513], [11.2041, 9.0524, 14.6781], [8.9415, 7.7749, 15.397], [13.4469, 2.5872, 11.093], [11.204, 1.2955, 12.0213], [8.9574, 0.0033, 12.9164], [13.4458, 2.5976, 13.9514], [11.204, 1.2876, 14.6632], [8.9768, -0.0079, 15.4105], [15.687, 6.467, 11.093], [13.4402, 5.1777, 12.0245], [11.2041, 3.8758, 12.9131], [15.6774, 6.4628, 13.9513], [13.4418, 5.1768, 14.678], [11.204, 3.8561, 15.3969], [17.9265, 10.3499, 11.0876], [15.6841, 9.0552, 12.0213], [13.4496, 7.7651, 12.9131], [17.9265, 10.3498, 13.9446], [15.691, 9.0592, 14.6632], [13.4667, 7.7749, 15.397], [4.4815, 2.5873, 16.2256]]}}}, {"form": 2, "energy, eV": {"r²SCAN": 1.82, "PBEsol": 1.89, "RPBE": 1.68}, "in r²SCAN": {"parts": [{"part": "W vacancy", "site's depth under the top": 0.0}, {"part": "W adatom", "height over the top": 0.75, "straight beneath": "W, 2.4 down", "neighbours": {"W": "1 at 2.41, 2 at 2.70, 2 at 2.89, 1 at 3.07"}}, {"part": "W adatom", "height over the top": 0.75, "straight beneath": "W, 2.4 down", "neighbours": {"W": "1 at 2.41, 2 at 2.70, 2 at 2.89, 1 at 3.07"}}], "the parts' distances from each other": [2.57, 2.57, 4.26]}}], "hops, with energies likewise": [{"hop": 1, "from form": 1, "to form": 2, "moves": ["W goes 2.55 Å, from W's site to off the sites"], "saddle, eV": {"r²SCAN": 2.61, "PBEsol": 2.61, "RPBE": 2.41}, "r²SCAN Vineyard prefactor from form 1, THz": 60.0}], "directions": {"in any direction": {"the hops in one period of r²SCAN's route, each in some orientation and sense": [1, 1], "limiting hop": {"r²SCAN": 1, "PBEsol": 1, "RPBE": 1}, "migration barrier, eV": {"r²SCAN": 2.61, "PBEsol": 2.61, "RPBE": 2.41, "spread": "0.20 eV, or 8% of their mean size"}, "activation energy, with its formation, eV": {"PBEsol": 2.8, "RPBE": 2.56, "spread": "0.24 eV, or 9% of their mean size"}, "rates": {"r²SCAN unstable mode, i THz": 2.1, "r²SCAN Vineyard prefactor from form 1, in the fixed cell, THz": 60.0, "log10 of the passages over one such saddle each way, per second, over the number of defects in the lowest form": {"100 °C": {"r²SCAN": -21.5, "PBEsol": -21.5, "RPBE": -18.8, "spread": 2.7}, "300 °C": {"r²SCAN": -9.2, "PBEsol": -9.2, "RPBE": -7.4, "spread": 1.8}, "400 °C": {"r²SCAN": -5.8, "PBEsol": -5.8, "RPBE": -4.3, "spread": 1.5}}}, "log10 of the defect's own diffusion coefficient at 300 °C, in cm²/s": {"r²SCAN": -24.0, "PBEsol": -24.0, "RPBE": -22.2}, "log10 of δD, in cm³/s": {"100 °C": {"PBEsol": -47.1, "RPBE": -43.9, "spread": 3.2}, "300 °C": {"PBEsol": -33.9, "RPBE": -31.8, "spread": 2.1}, "400 °C": {"PBEsol": -30.3, "RPBE": -28.5, "spread": 1.8}}, "limiting saddle, in r²SCAN": {"moving atoms": [{"element": "W", "off the straight line": 0.13, "neighbours": {"W": "1 at 2.43, 1 at 2.54, 1 at 2.71, 1 at 3.19"}, "Bader charge": -0.17}], "structure": {"elements, in order": "W100", "positions": [[2.2408, 1.2937, 6.5], [0.0, 0.0, 7.4148], [4.4816, 2.5875, 8.3296], [2.2408, 1.2937, 9.2444], [0.0, 0.0, 10.1592], [4.4816, 5.1749, 6.5], [2.2408, 3.8812, 7.4148], [6.7224, 6.4687, 8.3296], [4.4816, 5.1749, 9.2444], [2.2408, 3.8812, 10.1592], [6.7224, 9.0561, 6.5], [4.4816, 7.7624, 7.4148], [8.9633, 10.3499, 8.3296], [6.7224, 9.0561, 9.2444], [4.4816, 7.7624, 10.1592], [6.7224, 1.2937, 6.5], [4.4816, 0.0, 7.4148], [8.9633, 2.5875, 8.3296], [6.7224, 1.2937, 9.2444], [4.4816, 0.0, 10.1592], [8.9633, 5.1749, 6.5], [6.7224, 3.8812, 7.4148], [11.2041, 6.4687, 8.3296], [8.9633, 5.1749, 9.2444], [6.7224, 3.8812, 10.1592], [11.2041, 9.0561, 6.5], [8.9633, 7.7624, 7.4148], [13.4449, 10.3499, 8.3296], [11.2041, 9.0561, 9.2444], [8.9633, 7.7624, 10.1592], [11.2041, 1.2937, 6.5], [8.9633, 0.0, 7.4148], [13.4449, 2.5875, 8.3296], [11.2041, 1.2937, 9.2444], [8.9633, 0.0, 10.1592], [13.4449, 5.1749, 6.5], [11.2041, 3.8812, 7.4148], [15.6857, 6.4687, 8.3296], [13.4449, 5.1749, 9.2444], [11.2041, 3.8812, 10.1592], [15.6857, 9.0561, 6.5], [13.4449, 7.7624, 7.4148], [17.9265, 10.3499, 8.3296], [15.6857, 9.0561, 9.2444], [13.4449, 7.7624, 10.1592], [4.4809, 2.5858, 11.0304], [2.2294, 1.287, 12.0046], [0.0081, -0.0082, 12.9254], [4.4785, 2.5811, 13.7155], [2.2553, 1.2962, 14.7058], [-0.0106, -0.0126, 15.4203], [6.7244, 6.4722, 11.0521], [4.4864, 5.1708, 11.968], [2.2297, 3.8756, 12.9276], [6.7321, 6.477, 13.7676], [4.4409, 5.1715, 14.6715], [2.2686, 3.835, 15.4806], [8.9623, 10.351, 11.0951], [6.7203, 9.065, 12.0113], [4.4688, 7.7532, 12.9202], [8.9556, 10.336, 13.9634], [6.7201, 9.0281, 14.6994], [4.4918, 7.7395, 15.4353], [8.9573, 2.5906, 11.1017], [6.7241, 1.2965, 12.0165], [4.4725, -0.0067, 12.9183], [8.9587, 2.5887, 13.9121], [6.6875, 1.289, 14.713], [4.4633, 0.0426, 15.4625], [11.2019, 6.4641, 11.0952], [8.9664, 5.1777, 12.0082], [6.7496, 3.8697, 12.9915], [11.2225, 6.4703, 13.9302], [8.9946, 5.1913, 14.6755], [6.6171, 5.4179, 15.9537], [13.4471, 10.3584, 11.0955], [11.2087, 9.0555, 12.0284], [8.9801, 7.7746, 12.9118], [13.4487, 10.3657, 13.9414], [11.2073, 9.0575, 14.6852], [8.9524, 7.7544, 15.4182], [13.444, 2.585, 11.0924], [11.2019, 1.2918, 12.0243], [8.9592, 0.0046, 12.927], [13.4386, 2.5799, 13.9455], [11.208, 1.2887, 14.6736], [8.9818, 0.0124, 15.417], [15.6903, 6.4653, 11.0938], [13.4418, 5.1761, 12.0278], [11.2064, 3.872, 12.9226], [15.6576, 6.4713, 13.9309], [13.4485, 5.1732, 14.6834], [11.206, 3.8535, 15.4149], [17.926, 10.3491, 11.0953], [15.6826, 9.0572, 12.0274], [13.4486, 7.7686, 12.921], [17.9338, 10.3473, 13.9637], [15.6975, 9.0518, 14.6819], [13.4608, 7.7666, 15.4076], [4.6908, 2.7116, 16.1186]]}}}}, "repeated in a thicker slab of 135 sites, with no vibrations": {"formation energy, eV": {"r²SCAN": 0.22, "PBEsol": 0.26, "RPBE": 0.21}, "migration barrier, eV": {"in any direction": {"r²SCAN": 2.58, "PBEsol": 2.57, "RPBE": 2.38}}}, "for reference, copper's adatom on (111), calculated alike": {"migration barrier, eV": {"r²SCAN": 0.05, "PBEsol": 0.05, "RPBE": 0.05}, "activation energy, with its formation, eV": {"r²SCAN": 0.94, "PBEsol": 0.99, "RPBE": 0.75}}, "run_times": ["r²SCAN relaxation of the crystal, and its stresses in each functional, in the DFT code (1 atoms): 14 s on 16 vCPUs (AMD EPYC).", "r²SCAN relaxation of the clean face in the DFT code, 2 runs (11 to 15 atoms): 9 to 32 s each on 16 vCPUs (AMD EPYC, Intel Xeon).", "r²SCAN relaxation, 3 runs (99 to 136 atoms): 9 to 11 s each on one H100.", "r²SCAN single point, with a search for lower electronic states, in the DFT code, 8 runs (99 to 136 atoms): 27 to 52 s each on one H100.", "PBEsol single point, with a search for lower electronic states, in the DFT code, 8 runs (99 to 136 atoms): 17 to 23 s each on one H100.", "RPBE single point, with a search for lower electronic states, in the DFT code, 8 runs (99 to 136 atoms): 18 to 32 s each on one H100.", "r²SCAN vibrations in the DFT code (99 atoms): 23 s on one H100.", "search for forms and paths on a learned potential, 3 runs (100 to 136 atoms): 416 to 1,101 s each on 16 vCPUs (AMD EPYC).", "r²SCAN single points on proposed structures in the DFT code (100 atoms): 112 s on 16 vCPUs (AMD EPYC).", "r²SCAN relaxation, 3 runs (100 to 135 atoms): 81 to 126 s each on 16 vCPUs (Intel Xeon, Intel Xeon 6975P-C).", "r²SCAN climbing-image elastic band in the DFT code, 2 runs (100 to 136 atoms): 39 to 67 s each on one H100.", "r²SCAN vibrations, for some of the atoms, in the DFT code, 6 runs (100 atoms): 79 to 136 s each on one H100.", "r²SCAN single points on proposed structures in the DFT code, 2 runs (100 to 136 atoms): 8 to 19 s each on one H100."]}